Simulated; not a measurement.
{"formula": "InGa3N4", "space_group": "Cm", "property": "point defect", "of": {"defect": "N on Ga's site", "site": ["Ga", "2a", 0.4981, 0, 0.5038]}, "method": {"name": "HSE06 supercell at one k-point, with the atoms held where r²SCAN left them after a search in PBEsol, and corrected for its size", "program": "VASP 6.6.1, with our DFT code for the band gap and the permittivities, and pydefect 0.10.1 for the correction", "known_error": "This sort of defect wasn't checked systematically, but donors' levels deeper than 0.1 eV were 0.3 eV from measured ones on average, and anion vacancies' 0.5 eV."}, "notes": ["Charges from +2 to 0 were calculated, in a supercell of 72 atoms whose images lie 9.8 Å apart. There, at one mean-value k-point, away from Γ, VASP relaxed twelve defect structures with PBEsol, and then, with r²SCAN, the best at each charge that the defect held. A relaxation stops, often at its first step in the second functional, once it is predicted to gain under 4 meV more in the first or 8 meV in the second, and that gain is counted. One that runs out of steps may have up to 50 meV left. The size correction (after Kumagai and Oba) uses a static permittivity of 10.6 to 11.5 by axis. Of three sites it is on the one that is lowest at a charge of +2, by 0.32 and 0.44 eV in PBEsol. Its other charges were started only there, and on another site its levels may differ.", "Only the nearest neighbours are listed, so longer bonds may be left out.", "The remaining notes are on the crystal's structure and ground state.", "The gap in r²SCAN is typically 20 to 30% too narrow, by our tests."], "caution": "Some of these results are doubtful; see the notes after them.", "values": {"host_band_gap_eV": 2.18, "stable_charges": [2, 1, 0], "further_charges_may_be_stable": true, "transition_levels": [{"charges": "+2/+1", "above_valence_band_eV": 0.7, "below_conduction_band_eV": 1.48}, {"charges": "+1/0", "above_valence_band_eV": 1.49, "below_conduction_band_eV": 0.69}]}, "structure": {"cell": {"a": 12.063, "b": 3.266, "c": 5.681, "beta": 117.8}, "sites": [["In", "2a", 0, 0, 0], ["Ga", "2a", 0.2459, 0, 0.5812], ["Ga", "2a", 0.4981, 0, 0.5038], ["Ga", "2a", 0.7542, 0, 0.0913], ["N", "2a", 0.1994, 0, 0.1997], ["N", "2a", 0.4265, 0, 0.7427], ["N", "2a", 0.6864, 0, 0.6925], ["N", "2a", 0.9374, 0, 0.2919]], "relaxed_in": "r²SCAN", "starting_structure": "an ordered model of a disordered alloy, made by putting other elements into a structure from the Materials Project or the Crystallography Open Database and relaxing it with the learned potential PET-OMat"}, "ground_state": {"method": "r²SCAN", "program": "our DFT code", "energy_above_hull_meV_per_atom": 55, "magnetic_order": "none"}, "notes_on_the_results": {"notes": ["VASP then ran HSE06 on three of the defect's structures and on the perfect cell, with the atoms held. Those are the states that were stable in r²SCAN or might become so, and the hybrid hasn't tested any other charge. The valence-band top is the perfect cell's highest level, moved by r²SCAN's step from its k-point to the true top, and the gap of 2.2 eV is HSE06's by our DFT code.", "As the Fermi level rises through the gap, the defect's charge goes from +2 to +1, then 0. (+2/+1) lies 0.70 eV above the valence-band top and 1.48 eV below the conduction-band bottom. (+1/0) lies 1.49 eV above the valence-band top and 0.69 eV below the conduction-band bottom. No negative state was found to be stable in the gap.", "Counting from the valence-band top, the study from r²SCAN's energies, in the same gap, has (+2/+1) at 0.76 eV; (+1/0) at 1.50 eV.", "At a charge of +2, it has 3 N at 1.38 Å, where Ga had 4 N at 1.92 to 2.01 Å, and lies 0.6 Å off the site. At a charge of +1, with one unpaired electron and 52% of the atoms' spin on one N, it has 3 N at 1.40 to 1.45 Å, where Ga had 4 N at 1.92 to 2.01 Å, and lies 0.5 Å off the site. At a charge of 0, it has 3 N at 1.44 to 1.52 Å, where Ga had 4 N at 1.92 to 2.01 Å, and lies 0.4 Å off the site.", "At a charge of +2, HSE06 leaves a force of 1.3 eV/Å, net of any in the perfect cell, on an atom, so that state might gain up to some tenths of an eV by relaxing.", "No run was made at a negative charge, since the search stops where PBEsol shows no level of the defect's own for more electrons, so such a state isn't ruled out."]}, "run_times": {"this_property": ["Our DFT code, r²SCAN single point (8 atoms, 96 k-points): 4 s on 4 vCPUs (AMD EPYC).", "Our DFT code, HSE06 single point with band energies (8 atoms, 225 k-points, bands at 1 k-point): 77 s on 16 vCPUs (AMD EPYC).", "Our DFT code, r²SCAN single point with band energies (8 atoms, 225 k-points, bands at 4 k-points): 9 s on 4 vCPUs (AMD EPYC).", "Our DFT code, r²SCAN DFPT Γ-point phonons, permittivity and Born charges with their ground state (8 atoms, 240 k-points, 1,080-point k-mesh for the density and further k-points of its own for the field's response): 61 s on 16 vCPUs (AMD EPYC).", "pydefect, finite-size charge corrections, 11 runs: 2 to 3 s each on 4 vCPUs, summing to 23 s.", "Its runs, timed or not, include those on the perfect crystal, and the semilocal search for the defect's structures."]}}